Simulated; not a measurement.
{"formula": "Na4P3", "space_group": "Cmcm", "property": "plasma frequency and Fermi velocity", "method": {"name": "r²SCAN", "program": "The DFT code and BoltzTraP2 26.3.1", "known_error": "In our tests on 28 metals, its plasma frequencies missed the measured ones by 13% in the median and were mostly too high, most of all in the magnets Fe and FeSn, at 1.7 and 2.6 times the measured."}, "notes": ["BoltzTraP2 interpolated the bands from 885 irreducible k-points. The sums over the Fermi surface are at 300 K, without spin–orbit coupling. The plasma frequency is Drude's, unscreened. All electrons are taken to have one mean free path λ, which isn't calculated. Correlations that make electrons heavier are left out."], "structure": {"cell": {"a": 4.401, "b": 10.048, "c": 13.753}, "sites": [["Na", "4a", 0, 0, 0], ["Na", "4c", 0, 0.0116, 0.25], ["Na", "8f", 0, 0.3002, 0.1074], ["P", "4c", 0, 0.7165, 0.25], ["P", "8f", 0, 0.3973, 0.6159]], "relaxed_in": "r²SCAN", "starting_structure": "a calculated one from the Open Quantum Materials Database"}, "values": {"plasma_frequency_eV": 1.99, "rms_fermi_velocity_1e5_m_per_s": 4.93, "resistivity_times_mean_free_path_1e-16_ohm_m2": 62.0, "lowest_plasma_frequency_eV": 0.4, "highest_plasma_frequency_eV": 3.18, "resistivity_times_mean_free_path_along_best_axis_1e-16_ohm_m2": 24.0, "resistivity_times_mean_free_path_along_worst_axis_1e-16_ohm_m2": null}, "ground_state": {"method": "r²SCAN", "program": "dft", "energy_above_hull_meV_per_atom": 3, "magnetic_order": "none"}, "notes_on_the_results": {"notes": ["The plasma frequency is 3.18 eV along a, 1.24 along c and 0.40 along b, with a root mean square of 1.99. On their own k-mesh, these sums have 0.13 states per eV and atom at the Fermi level.", "The resistivity times λ is 24.0 × 10⁻¹⁶ Ω m² along a, 166 along c and 1500 along b, with a harmonic mean of 62.0. A product of over 999 isn't given as a value, since it is only rough, and the k-mesh's noise can make it far too low."]}, "run_times": {"this_property": ["r²SCAN single point with band energies, 7 runs (14 atoms, 160 k-points): from 7 s (bands at 60 k-points) to 18 s (bands at 885 k-points) on 16 vCPUs (AMD EPYC), summing to 91 s.", "BoltzTraP2, band interpolation and Boltzmann transport, 4 runs (14 atoms, 2 bands): from 3 s (60 irreducible k-points) to 6 s (885 irreducible k-points) on 4 vCPUs (AMD EPYC), summing to 15 s.", "Together these used 25 vCPU-minutes."]}}